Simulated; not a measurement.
{"formula": "Mg6Sn2Ge", "space_group": "Immm", "property": "lattice thermal conductivity", "of": {"temperature_K": 300}, "method": {"name": "the phonons' Boltzmann equation with three-phonon, four-phonon and isotope scattering, and wave-like tunnelling between branches, on forces from r²SCAN", "program": "The DFT code, phono3py 4.13 and FourPhonon 1.3, with our own scripts for the force constants", "known_error": "In our test of r²SCAN near 300 K on 44 crystals that are bonded in three dimensions, it lay typically 13% above single crystals' measured values and 50% above polycrystals', and one in ten was off by a factor of 2."}, "notes": ["Sn and Ge are ordered here on sites with like surroundings, over which a real sample may mix them at random. The conductivity is the ordered model's. Scattering by disorder is left out, so the disordered alloy's may be several times lower, above all where it mixes unlike masses.", "The conductivity is a mean over directions, for the perfect lattice as it is at 0 K, whether or not that survives to this temperature.", "The force constants were fitted to the forces in 132 randomly displaced supercells, with Born charges found by perturbation theory with r²SCAN.", "The strongest bonds set the cubic forces' share, which says little of a loosely held atom.", "The carriers' medians are weighted by the heat that each mode carries, and that of the free path needn't be the product of the other two. These medians follow whichever modes still carry the heat, so more scattering can raise them.", "Branches are counted from the lowest at each wavevector.", "The phonons' mesh has 1,170 wavevectors, and a listed mode's share of the heat is that of all its equivalent wavevectors together. The modes nearest Γ also stand for the longer waves that the mesh misses, so their shares, and those of the lowest frequencies, depend on the mesh.", "Tunnelling between branches is in the conductivity, and is left out of the shares of the heat and of the medians.", "An element's sites are numbered in the order in which the structure lists them.", "Wavevectors q are in the reciprocal axes of the conventional cell.", "The values leave out spin–orbit coupling.", "The remaining notes are on the crystal's structure and ground state.", "With spin–orbit coupling a gap in r²SCAN is usually too narrow, so it needn't be nearer the real one than the gap without."], "caution": "The crystal's structure or ground state is in some doubt; see the notes after the results.", "structure": {"cell": {"a": 4.691, "b": 6.639, "c": 14.049}, "sites": [["Mg", "4g", 0, 0.2618, 0], ["Mg", "8l", 0, 0.2435, 0.3393], ["Sn", "4i", 0, 0, 0.1662], ["Ge", "2c", 0.5, 0.5, 0]], "relaxed_in": "r²SCAN", "starting_structure": "a calculated one from the Alexandria database"}, "values": {"conductivity_W_per_m_K": 5.3, "conductivity_by_axis_W_per_m_K": {"a": 5.6, "b": 5.3, "c": 5.0}, "isotopically_pure_conductivity_W_per_m_K": 5.5, "conductivity_in_100_nm_grains_W_per_m_K": 3.4, "conductivity_by_axis_within_one_100_nm_grain_W_per_m_K": {"a": 3.8, "b": 3.4, "c": 3.1}, "frequency_below_which_heat_is_carried_in_100_nm_grains_cm-1": {"50%": 72, "90%": 205}, "percent_of_heat_by_the_lowest_three_branches_in_100_nm_grains": 59, "lattice_thermal_diffusivity_mm2_per_s": 3.3, "isochoric_heat_capacity_MJ_per_m3_K": 1.6, "heat_carriers": {"median_free_path_nm": 49, "median_speed_km_per_s": 2.6, "median_lifetime_ps": 16, "percent_of_heat_capacity_that_carries_half_the_heat": 1.0}, "frequency_below_which_heat_is_carried_cm-1": {"50%": 56, "90%": 186}, "percent_of_heat_by_frequency_cm-1": {"0 to 50": 45, "50 to 75": 25, "75 to 100": 12, "100 to 125": 4, "125 to 150": 1, "150 to 175": 2, "175 to 200": 4, "200 to 225": 4, "over 225": 4}, "percent_of_heat_by_branch": {"1": 22, "2": 22, "3": 28, "4": 5, "5": 2, "6": 2, "7 to 27": 18}, "modes_that_carry_the_most_heat": [{"branch": 3, "at": "q = (0, 1/9, 0)", "equivalent_wavevectors": 2, "frequency_cm-1": 29, "speed_km_per_s": 5.1, "lifetime_ps": 85, "percent_of_heat": 2.8}, {"branch": 3, "at": "q = (1/13, 0, 1/5)", "equivalent_wavevectors": 4, "frequency_cm-1": 37, "speed_km_per_s": 5.0, "lifetime_ps": 50, "percent_of_heat": 2.4}, {"branch": 3, "at": "q = (0, 0, 1/5)", "equivalent_wavevectors": 2, "frequency_cm-1": 26, "speed_km_per_s": 5.3, "lifetime_ps": 81, "percent_of_heat": 2.3}, {"branch": 3, "at": "q = (0, 1/9, 1/5)", "equivalent_wavevectors": 4, "frequency_cm-1": 39, "speed_km_per_s": 5.2, "lifetime_ps": 39, "percent_of_heat": 2.1}, {"branch": 3, "at": "q = (1/13, 0, 0)", "equivalent_wavevectors": 2, "frequency_cm-1": 28, "speed_km_per_s": 5.1, "lifetime_ps": 65, "percent_of_heat": 2.1}, {"branch": 3, "at": "q = (1/13, 1/9, 1/5)", "equivalent_wavevectors": 8, "frequency_cm-1": 47, "speed_km_per_s": 4.8, "lifetime_ps": 25, "percent_of_heat": 2.0}, {"branch": 1, "at": "q = (1/13, 1/9, 1/5)", "equivalent_wavevectors": 8, "frequency_cm-1": 28, "speed_km_per_s": 2.9, "lifetime_ps": 51, "percent_of_heat": 1.6}, {"branch": 3, "at": "q = (1/13, 1/9, 0)", "equivalent_wavevectors": 4, "frequency_cm-1": 41, "speed_km_per_s": 5.2, "lifetime_ps": 26, "percent_of_heat": 1.4}], "heat_capacity_weighted_anharmonic_linewidth_percent_of_frequency": 1.3, "cubic_forces_at_classical_thermal_displacements_percent_of_harmonic": 21, "four_phonon_percent_of_heat_carrying_phonons_scattering": 5, "tunnelling_percent_of_conductivity": 4}, "ground_state": {"method": "r²SCAN", "program": "dft", "energy_above_hull_meV_per_atom": 9, "magnetic_order": "none"}, "notes_on_the_results": {"notes": ["The conductivity would be 6% higher without four-phonon scattering, and unchanged in the relaxation-time approximation.", "Our own correction for the longest sound waves, which phono3py's mesh samples poorly, gives 11% of the conductivity.", "The grains' walls are taken to scatter every phonon. The conductivity in grains includes 0.24 W/(m K) of tunnelling, which was calculated again with the walls' scattering added to the modes' widths. The values by axis within one grain include tunnelling.", "Tunnelling isn't calculated again for the mean values without four-phonon scattering and with one isotope of each element, but is held at 0.23 W/(m K).", "By the fitted force constants, the lowest optical mode at Γ is 79 cm⁻¹, moving the atoms mostly along a, with 85% of its kinetic energy on Sn and 15% on Mg (15% on Mg2); and the lowest mode of the waves that double the cell, at q = (0, 1/2, 1/2), is 59 cm⁻¹, moving the atoms mostly along a, with 73% of its kinetic energy on Sn and 27% on Mg (22% on Mg2). A mode can be low because its atoms are heavy, so these shares needn't show which atom is held most loosely.", "A separate calculation of its harmonic spectrum, by frozen waves, found no imaginary mode at its own wavevectors.", "The remaining notes are on the crystal's structure and ground state.", "In r²SCAN, a gap as narrow as this crystal's is often half the real one, or less."]}, "run_times": {"this_property": ["Drawing of randomly displaced supercells: 1 s on 4 vCPUs (Intel Xeon).", "r²SCAN single point, 136 runs: from 10 s (27 atoms, 3×3×3 k-mesh) to 58 s (45 atoms, 60 k-points) on 16 vCPUs (AMD EPYC), summing to 42 min.", "r²SCAN DFPT permittivity and Born charges with their ground state (9 atoms, 200 k-points, further k-points of its own for the field's response): 1.7 min on 16 vCPUs (AMD EPYC).", "phono3py and FourPhonon, phonon Boltzmann transport with three-phonon scattering and randomly sampled four-phonon processes, after a fit of force constants to given forces (9 atoms, 1,170 three-phonon q-points): 4.1 min on 16 vCPUs (AMD EPYC).", "Together these used 13 vCPU-hours."]}}